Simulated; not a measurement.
{"formula": "AgCu2PdF8", "space_group": "C2/m", "property": "infrared spectrum", "method": {"name": "PBEsol+U (U = 5 eV on Ag, 7 eV on Cu and 3.5 eV on Pd), from the harmonic vibrations at Γ and the Born charges", "program": "dft", "known_error": "In our tests of r²SCAN on 200 measured infrared and Raman lines of 41 crystals, half of the frequencies were within 1.6% and nine in ten within 7%, soft ones worst, but no intensity was compared with a measurement; none of those tests was on a magnet or was in PBEsol+U."}, "notes": ["By symmetry, the optical modes are 9Ag + 6Bg, seen in Raman spectra alone; and 7Au + 11Bu, seen in infrared spectra alone.", "Only a few kinds of bond are examined in naming a mode's motion, so it may also stretch others.", "The lines are at their harmonic, transverse frequencies. Stability away from Γ wasn't calculated. Intensities are areas, averaged over directions and for a mole of the formula as it's written. A relative one has the largest as 100, and is null where symmetry forbids the line. Brackets give the direction of the field that is absorbed. Only the main shares of the kinetic energy are given.", "HSE06, or a U, can also open a gap in a crystal that is really a metal, and an insulator's response then doesn't apply to it.", "The remaining notes are on the crystal's structure and ground state.", "Without a U, r²SCAN can turn an insulating oxide or halide with moments into a metal.", "r²SCAN can give a metal moments that are too large, or that the real one lacks, and can choose the wrong order."], "caution": "Some of these results are doubtful; see the notes after them.", "structure": {"cell": {"a": 6.833, "b": 6.727, "c": 6.734, "beta": 95.79}, "sites": [["Ag", "2a", 0, 0, 0], ["Cu", "4i", 0.5032, 0, 0.747], ["Pd", "2c", 0, 0, 0.5], ["F", "4i", 0.3084, 0, 0.5191], ["F", "4i", 0.3158, 0, 0.0148], ["F", "8j", 0.0076, 0.2191, 0.7323]], "relaxed_in": "r²SCAN", "starting_structure": "a calculated one from the Alexandria database"}, "values": {"infrared_active_lines": 18, "strongest_line_cm-1": null}, "ground_state": {"method": "r²SCAN", "program": "dft", "energy_above_hull_meV_per_atom": 40, "magnetic_order": "ferrimagnetic", "kind_of_order_is_decided_in_this_method": false}, "notes_on_the_results": {"notes": ["In r²SCAN the gap is under 0.3 eV, so the crystal was relaxed again in PBEsol+U, with a U of 5 eV on Ag, 7 eV on Cu and 3.5 eV on Pd. These results are for that crystal, and the structure that is given is the one from which it began. The new cell is 0.7% larger, and its gap on the k-mesh is 0.08 eV. In PBEsol+U the gap is only 0.06 eV, under our limit of 0.1 eV, below which the response to a field may not be converged. So the spectrum's numbers are only as calculated, and none but the number of lines counts as a value.", "The second strongest line, at 456 cm⁻¹, is 98% as strong as the strongest, so a small error could make them change places.", "The Born charges, as means over directions and each element's atoms, are 2.26 for Ag, 2.27 for Cu, 2.34 for Pd and −1.14 for F. A line's dipole needn't follow from the mean Born charges, since their principal values run from 1.82 to 2.78 for Ag, from 1.66 to 2.69 for Cu and from −2.12 to −0.46 for F.", "The highest longitudinal wave lies at 534 cm⁻¹.", "The crystal has no gap in r²SCAN, and a separate run found one of 0.37 eV in HSE06.", "The remaining notes are on the crystal's structure and ground state.", "The magnetic order is undecided, since the runs disagree on how the lowest states rank.", "The ground state's Fermi level lies about 0.4 eV below a gap of about 0.6 eV, with 1 hole between them for every 12 atoms."]}, "run_times": {"this_property": ["PBEsol+U single point, 4 runs (12 atoms, spin-polarised): from 6 s (32 k-points, light settings) to 21 s (64 k-points) on 4 vCPUs, summing to 61 s.", "PBEsol+U single point (12 atoms, 605 k-points, spin-polarised): 18 s on 16 vCPUs (Intel Xeon).", "PBEsol+U search for the lowest filling of the orbitals, 2 runs (12 atoms, 18 k-points, spin-polarised, light settings): 5 to 18 s each on 4 vCPUs (AMD EPYC).", "PBEsol+U relaxation (12 atoms, 256 k-points, spin-polarised, 10 steps): 19 s on 16 vCPUs (AMD EPYC).", "PBEsol+U single point with band energies, 2 runs (12 atoms, 605 k-points, spin-polarised): 21 s (bands at 27 k-points) and 43 s (bands at 396 k-points) on 16 vCPUs (Intel Xeon).", "PBEsol+U DFPT Γ-point phonons, permittivity and Born charges with their ground state (12 atoms, 256 k-points, further k-points of its own for the field's response, spin-polarised): 3.6 min on 16 vCPUs (Intel Xeon).", "Together these used 91 vCPU-minutes."]}}